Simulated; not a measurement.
{"formula": "TiIrGe", "space_group": "P-62c", "property": "optical response and colour of a metal", "method": {"name": "r²SCAN", "program": "dft", "known_error": "In our tests on 21 metals, its reflectance near 633 nm missed the measured one by 4 percentage points in the median, but by 19 to 28 in copper, TiN and AuAl₂, and in an earlier test by 38 in VN."}, "notes": ["The spectrum is that of independent particles, without local fields or spin–orbit coupling. The free electrons' damping isn't calculated, but taken as 0.1 eV. The transitions between bands are smeared by 0.1 eV, and their lifetimes, which would smooth peaks and dips, are left out.", "A reflectance is a flat surface's at normal incidence, and the colour is that of its mirror reflection in daylight. They and ε are means over polarisations. The film is free-standing and has that mean ε, and the sunlight is AM1.5G. The sphere is far smaller than the wavelength, and a value for a range is a mean over photon energy.", "The lowest plasmon is taken as the first energy at which ε₁ rises through zero with an ε₂ under 2, or under 5 if that zero is sharp. The strongest peak of energy loss can lie far higher. Over 8 eV ε₁ often grazes zero, so the plasmon can be many eV wide, and another zero could have counted. Its energy hasn't been tested against measurement."], "structure": {"cell": {"a": 6.859, "c": 6.826}, "sites": [["Ti", "6h", 0.0288, 0.4045, 0.25], ["Ir", "2b", 0, 0, 0.25], ["Ir", "4f", "1/3", "2/3", 0.54], ["Ge", "6g", 0.7228, 0, 0]], "relaxed_in": "r²SCAN", "starting_structure": "a calculated one from the Alexandria database"}, "values": {"unscreened_plasma_energy_of_free_electrons_eV": 1.57, "least_unscreened_plasma_energy_over_polarisations_eV": 1.26, "polarisation_of_plasmon_and_onset": "along c", "lowest_plasmon_eV": 19.57, "interband_onset_eV": null, "reflectance_percent": {"450 nm": 54, "550 nm": 52, "633 nm": 55, "650 nm": 55}, "permittivity_at_633_nm": {"ε1": 12, "ε2": 28}, "interband_ε2": {"0.5 eV": 21, "0.75 eV": 29, "1 eV": 27, "1.25 eV": 23, "1.5 eV": 24, "2 eV": 28, "3 eV": 24, "5 eV": 13}, "colour_CIELAB": {"L*": 78, "a*": 3, "b*": -1, "C*": 3}, "sunlight_absorbed_by_an_opaque_piece_percent": 46, "daylight_through_a_10_nm_film_percent": 17, "width_of_hyperbolic_range_eV": 0.0, "absorption_of_a_small_sphere_in_water_um2_per_um3": {"400 to 700 nm": 8.5, "700 to 1350 nm": 2.7}, "mean_interband_ε2_from_800_to_2500_nm": 26}, "ground_state": {"method": "r²SCAN", "program": "dft", "energy_above_hull_meV_per_atom": 0, "magnetic_order": "none"}, "notes_on_the_results": {"notes": ["The free electrons' plasma energy is 1.57 eV (1.3 across c and 2.0 along c). The plasmon is given for light polarised along c, where the crystal conducts best. That polarisation's ε₁ first rises through zero at 0.26 eV, but with an ε₂ of 28 that is too damped to count as a plasmon. The lowest zero that is sharp, or has little loss, is the plasmon at 19.57 eV.", "Up to 8 eV, the mean ε₂ of the transitions between bands has local peaks of 30 at 0.7 eV and 32 at 1.8 eV. For light polarised along c, the ε₂ of the transitions between bands is already over 1 at 0.3 eV, the lowest energy that is looked at, so no onset is given. A clear window, in which it stays under 1 just above the plasmon, is looked for only where the plasmon lies under 5 eV.", "At 633 nm, depending on the polarisation, it reflects 56% across c and 52% along c, a contrast of 4 points.", "The absorption of a small sphere of it in water has no strong, clear peak between 0.5 and 5 eV, but rises to 39 μm² per μm³ by 5 eV. The sphere's plasmon needs ε₁ near −3.5 and a small ε₂.", "From 3.05 eV to 4.51 eV, ε₁ is negative for one polarisation and positive for another, and that is the widest of several such stretches. But to count as hyperbolic it has to be larger in size than ε₂ in both, and no such range is 0.05 eV wide. Within that stretch it comes nearest at 4.06 eV, where ε is 1.9 + 15i across c and −1.7 + 13i along c."]}, "run_times": {"this_property": ["r²SCAN single point with independent-particle optics (18 atoms, 7×7×7 k-mesh, 274 bands, k·p interpolation between the k-points): 3.3 min on 4 vCPUs (Intel Xeon)."]}}